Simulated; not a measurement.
{"material": "amorphous Ti₆₇Nb₁₇Ga₉Zr₇ oxide", "nominal_atomic_percent": {"Ga": 2.96, "Nb": 5.59, "O": 67.11, "Ti": 22.04, "Zr": 2.3}, "how_its_cells_were_made": "The learned potential PET-MAD-S 1.6 cooled 6 melts of about 99 atoms (starting temperature 3000 to 3200 K) at 66 to 71 K/ps, with its pressure corrected to DFT's, to 45% of their starting temperature, and then to 300 K in a few ps. VASP, in r²SCAN+rVV10 without spin, then relaxed each glass's atoms and volume at 0 K. Springs kept the hot anions from pairing. So fast a quench leaves more disorder than a real glass has, and the composition may really crystallise or unmix.", "cell": "Number 2 of 6. One cell's values scatter about the glass's.", "atoms_in_the_cell": {"Ga": 2, "Nb": 6, "O": 66, "Ti": 22, "Zr": 2}, "structure": {"method": "A learned potential's quench, last relaxed in r²SCAN+rVV10 by our DFT code.", "cubic_cell_side_angstrom": 10.592, "positions_angstrom": {"Ga": [[0.95, 1.16, 9.45], [6.76, 6.87, 1.65]], "Nb": [[3.97, 0.05, 9.25], [10.03, 6.24, 0.68], [8.12, 4.05, 3.01], [5.75, 3.64, 0.1], [7.51, 6.42, 9.16], [2.62, 3.2, 4.29]], "O": [[10.54, 8.06, 1.26], [6.28, 3.08, 8.88], [1.33, 9.42, 4.99], [1.01, 10.41, 2.06], [3.27, 2.77, 6.37], [6.75, 10.19, 7.68], [3.59, 5.89, 0.6], [3.15, 6.55, 8.51], [4.69, 1.3, 7.96], [9.42, 9.3, 3.38], [9.92, 3.67, 7.0], [0.96, 6.2, 10.1], [2.69, 8.29, 10.58], [2.62, 1.07, 4.53], [5.71, 6.67, 8.92], [1.65, 4.32, 5.37], [1.18, 2.49, 3.06], [10.25, 6.29, 7.23], [9.04, 5.31, 10.01], [5.46, 8.0, 0.59], [8.15, 8.0, 8.44], [7.16, 8.79, 2.21], [7.11, 2.42, 0.59], [3.05, 4.48, 3.0], [0.07, 0.22, 8.12], [9.41, 1.11, 4.2], [3.29, 6.56, 4.74], [5.22, 7.77, 6.31], [6.17, 2.77, 6.5], [4.96, 10.53, 5.56], [2.21, 7.53, 2.72], [8.13, 1.25, 9.13], [8.27, 7.44, 0.43], [0.22, 4.99, 1.87], [8.31, 5.82, 2.39], [3.71, 9.57, 2.13], [8.8, 4.07, 4.82], [4.6, 5.05, 6.71], [8.47, 0.36, 1.82], [5.95, 0.38, 2.81], [4.36, 8.96, 8.73], [9.74, 9.18, 6.45], [6.53, 5.36, 0.28], [10.45, 1.93, 0.11], [8.37, 1.25, 6.7], [5.3, 6.56, 2.78], [0.03, 7.04, 4.53], [8.18, 6.8, 5.38], [1.63, 4.78, 8.16], [9.09, 9.99, 10.36], [6.33, 4.06, 2.56], [5.24, 0.13, 0.03], [7.69, 5.28, 7.63], [1.79, 2.29, 8.36], [1.88, 3.56, 0.33], [0.64, 8.45, 8.58], [4.14, 3.95, 9.35], [7.32, 2.12, 3.72], [2.61, 10.41, 7.27], [4.61, 2.71, 1.26], [4.52, 2.67, 4.19], [7.46, 9.49, 4.96], [2.36, 0.25, 10.18], [1.97, 7.59, 6.59], [9.19, 3.01, 1.88], [0.56, 1.84, 5.79]], "Ti": [[0.97, 9.43, 7.1], [9.39, 2.33, 5.71], [0.52, 3.22, 1.5], [6.11, 9.33, 6.18], [2.05, 8.98, 1.49], [8.93, 9.06, 1.41], [1.69, 7.62, 4.61], [4.2, 7.4, 9.9], [2.58, 4.83, 9.89], [3.52, 0.89, 6.12], [1.14, 6.71, 8.19], [4.8, 3.46, 7.49], [8.64, 1.42, 0.31], [9.18, 8.22, 4.94], [6.8, 1.59, 7.76], [3.84, 6.67, 6.54], [7.79, 0.22, 3.55], [5.6, 2.28, 2.87], [8.96, 5.39, 6.38], [5.4, 9.65, 1.55], [3.62, 6.17, 2.6], [1.2, 3.34, 7.06]], "Zr": [[8.79, 9.94, 8.31], [0.7, 0.45, 3.87]]}}, "density": {"method": "The volume that VASP's r²SCAN+rVV10 gave after the learned potential's quench.", "known_error": "It was 4% from the measured density (root mean square) in 45 oxide glasses and dense films.", "g_per_cm3": 4.18}, "thermal_conductivity": {"method": "Calculated by the harmonic theory of Allen and Feldman, in r²SCAN+rVV10 without spin, by our plane-wave PAW DFT code. That relaxed the cell's atoms again at its volume, to 0.003 eV/Å, and found its force constants by perturbation theory, at 500 eV and Γ. They were interpolated to 4×4×4 wavevectors, with the long-ranged forces of the Born charges. A mode's diffusivity sums its couplings to the others by the heat flux, and we gave that sum's delta function a Gaussian's standard deviation of 1.2 meV, which is four spacings of the lower half of the modes. The modes have Bose–Einstein statistics, and the structure is frozen at every temperature. Anharmonicity, the long free paths of sound waves, any electrons' heat and a film's interfaces are left out.", "known_error": "It usually reads low, and it failed its check on films. For about 55 bulk oxide glasses at room temperature, it gave a median 0.8 of the measured value, and 0.65 to 1.1 for eight in ten. About a quarter of those were measured as diffusivities, which we multiplied by our own heat capacities. For 19 oxide and nitride films the median was 0.8 too, but that range was 0.5 to 1.6, and it predicted the changes between one laboratory's films no better than assuming none. In–Zn and In–Ga–Zn oxides read 0.45 to 0.75, and no oxide of Hf or Zr could be checked. Other temperatures are nearly unchecked, and the cold values can be much lower still, as Si₃N₄'s was at 100 K.", "cautions": ["Some of these results are doubtful; see the notes after them."], "at_300_k_w_per_m_k": 1.02, "along_x_y_and_z_at_300_k_w_per_m_k": [1.03, 1.04, 1.0], "by_temperature_w_per_m_k": {"100 K": 0.495, "150 K": 0.697, "200 K": 0.843, "250 K": 0.948, "300 K": 1.02, "400 K": 1.12, "500 K": 1.18, "600 K": 1.22}, "notes_on_the_results": {"cautions": ["In this cell, some interpolated modes away from Γ are imaginary, and are left out."]}}, "dielectric_response": {"method": "Perturbation theory in r²SCAN+rVV10 by our DFT code, on a shifted 2×2×2 mesh, with the ions' part from the harmonic modes at Γ. One soft mode can dominate that part in a cell.", "known_error": "These weren't themselves checked against measurements. In 356 oxide cells both constants were a median 2% above those of a method in VASP, whose static constant erred by about 25% against measured oxides. That one was 1.6 to 1.8 times too high for five of nine films with much La or Zr, and only 0.4 to 0.6 of the four highest measured constants, those of Nb₂O₅, SrTa₂O₆, LaLuO₃ and a bismuth borate.", "electronic_dielectric_constant": 5.08, "static_dielectric_constant": 29.0, "mean_born_charges_e": {"Ga": 3.61, "Nb": 5.78, "O": -2.54, "Ti": 5.22, "Zr": 5.6}}, "run_times": ["r²SCAN+rVV10 relaxation, perturbation theory with a field and Allen–Feldman sums in our DFT code (98 atoms): 519 s on 16 vCPUs (AMD EPYC)."]}